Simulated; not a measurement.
{"formula": "RbPtNpS3", "space_group": "Cmcm", "property": "electric field gradients and quadrupole couplings", "method": {"name": "r²SCAN+rVV10", "program": "dft", "known_error": "In our tests on 74 crystals, none a known magnet or with a U, 83 quadrupole couplings lay typically 10% from the measured ones, but small ones can be far off, and in four salts with nearly degenerate d orbitals Fe's Mössbauer splittings were mostly 1.6 to 3 times too large."}, "notes": ["The gradients are for atoms at rest. Vzz is the tensor's principal value of largest size. A coupling is the size of eQVzz/h, for the isotope's tabulated quadrupole moment Q (Stone, IAEA, INDC(NDS)-0833, 2021). A site's number counts its element's sites in the structure's order.", "Spin–orbit coupling is left out, which can move the gradients at and beside Pt and Np. In our tests it moved some heavy elements' by next to nothing, and Bi's in Bi₂Se₃ by over half.", "The gradients are those of the magnetic state, whose order, uneven filling of the orbitals or slight distortion can give a site a gradient or an asymmetry that the structure's symmetry forbids. Where it makes a site's atoms differ, the largest is given. An NQR line leaves out the hyperfine field of that order, which would split it.", "The remaining notes are on the crystal's structure and ground state.", "A partly filled 5f shell has several states in r²SCAN, and a calculation can end in one that is up to 0.1 eV per atom above the lowest, with another gap and another ranking of the magnetic orders.", "The ground state's moments on neptunium are the spins alone, without the orbital moments that spin–orbit coupling brings. The real moments on neptunium, and their order, may be quite different, or they may vanish.", "r²SCAN puts the filled 5f levels of neptunium too high and the empty ones too low, which can close a gap.", "r²SCAN+rVV10 can give a metal moments that are too large, or that the real one lacks, and can choose the wrong order."], "caution": "Some of these results are doubtful; see the notes after them.", "values": {"sites": {"Rb": {"Vzz_1e21_V_per_m2": 3.45, "asymmetry": 0.14, "Vzz_axis": "along a", "isotope": "87Rb", "quadrupole_coupling_size_MHz": 11.1, "highest_NQR_line_MHz": 5.58}, "Pt": {"Vzz_1e21_V_per_m2": null}, "Np": {"Vzz_1e21_V_per_m2": null}, "S1": {"Vzz_1e21_V_per_m2": 12.0, "asymmetry": 0.8, "isotope": "33S", "quadrupole_coupling_size_MHz": 20.2, "highest_NQR_line_MHz": 11.1}, "S2": {"Vzz_1e21_V_per_m2": 8.78, "asymmetry": 0.05, "isotope": "33S", "quadrupole_coupling_size_MHz": 14.7, "highest_NQR_line_MHz": 7.37}}}, "structure": {"cell": {"a": 3.817, "b": 14.779, "c": 10.291}, "sites": [["Rb", "4c", 0, 0.2565, 0.25], ["Pt", "4c", 0, 0.5334, 0.25], ["Np", "4a", 0, 0, 0], ["S", "4c", 0, 0.9396, 0.25], ["S", "8f", 0, 0.3739, 0.5535]], "relaxed_in": "r²SCAN+rVV10", "starting_structure": "a calculated one from the Alexandria database"}, "ground_state": {"method": "r²SCAN+rVV10", "program": "dft", "energy_above_hull_meV_per_atom": 92, "magnetic_order": "antiferromagnetic", "kind_of_order_is_decided_in_this_method": false}, "notes_on_the_results": {"notes": ["In 10²¹ V/m², Vzz comes out as −26.1 (asymmetry 0.70) at Pt. That isn't given as a value, since it's what is left of large parts that cancel, on which our codes have disagreed.", "In 10²¹ V/m², Vzz comes out as −6.83 (asymmetry 0.72) at Np. That isn't given as a value, since the f shell may be partly filled, and this calculation can't be relied on for which of its orbitals are filled.", "At S1 and S2, a coarser mesh of k-points may change the gradient by up to a quarter, or by 0.04 × 10²¹ V/m² where it is small.", "Where the asymmetry is near 1, Vzz's sign and axis say little.", "The remaining notes are on the crystal's structure and ground state.", "The magnetic order is undecided, since the lowest states are too close to rank with confidence.", "Spin–orbit coupling takes the ground state's density of states at the Fermi level from 0.28 to 0.39 per eV per atom."]}, "run_times": {"this_property": ["r²SCAN+rVV10 single point with electric field gradients, 2 runs (24 atoms, spin-polarised): 3.1 min (168 k-points) and 5.9 min (360 k-points) on 16 vCPUs (Intel Xeon)."]}}